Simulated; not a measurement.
{"formula": "CdGa4P4S", "space_group": "R3m", "property": "point defect", "of": {"defect": "F on S's site"}, "method": {"name": "r²SCAN supercell at one k-point, searched from several starting structures in PBEsol, corrected for its size, and set against HSE06's band edges", "program": "VASP 6.6.1, with our DFT code for the band edges and the permittivity, and pydefect 0.10.1 for the correction", "known_error": "Twenty donors' levels were 0.15 eV from measured ones on average, but the seven deeper than 0.1 eV were 0.4 off and the worst 1.4; formation energies were 0.5 eV off for Schottky and Frenkel pairs, nearly all in halides, and a like calculation of neutral oxygen vacancies was 0.8 eV off."}, "notes": ["Charges from +1 to −1 were calculated, in a supercell of 70 atoms whose images lie 10.3 Å apart. There, at one mean-value k-point, away from Γ, VASP relaxed eleven defect structures with PBEsol, and then, with r²SCAN, the best at each charge that the defect held. A relaxation stops, often at its first step in the second functional, once it is predicted to gain under 4 meV more in the first or 8 meV in the second, and that gain is counted. One that runs out of steps may have up to 50 meV left. The size correction (after Kumagai and Oba) uses a static permittivity of 11.1 to 11.2 by axis.", "Only the nearest neighbours are listed, so longer bonds may be left out.", "The remaining notes are on the crystal's structure and ground state.", "The gap in r²SCAN is typically 20 to 30% too narrow, by our tests."], "structure": {"cell": {"a": 3.885, "c": 48.454}, "sites": [["Cd", "3a", 0, 0, 0], ["Ga", "3a", 0, 0, 0.1969], ["Ga", "3a", 0, 0, 0.4007], ["Ga", "3a", 0, 0, 0.5947], ["Ga", "3a", 0, 0, 0.7988], ["P", "3a", 0, 0, 0.0516], ["P", "3a", 0, 0, 0.2459], ["P", "3a", 0, 0, 0.4497], ["P", "3a", 0, 0, 0.8478], ["S", "3a", 0, 0, 0.6421]], "relaxed_in": "r²SCAN", "starting_structure": "a calculated one, made by putting other elements into a structure from the Materials Project or the Crystallography Open Database and relaxing it with the learned potential PET-OMat"}, "values": {"host_band_gap_eV": 2.36, "stable_charges": [1, -1], "further_charges_may_be_stable": true, "transition_levels": [{"charges": "+1/-1", "above_valence_band_eV": 1.2, "below_conduction_band_eV": 1.16}], "formation_energy_with_fermi_level_at_valence_band_top_eV": {"+1": -0.34, "0": 0.9, "-1": 2.06}, "formation_energy_with_fermi_level_in_mid_gap_eV": 0.84, "growth_for_these_energies": {"favours_the_defect": "most", "chemical_potentials_from_elements_at_0_K_eV": {"F": -3.74, "S": -1.62}, "in_equilibrium_with": ["the phases into which the crystal would decompose, in its place", "elemental Cd", "solid CdS from the Materials Project", "solid CdF₂ from the Materials Project"]}, "capture_of_a_carrier": {"charge_before": 0, "captures": "electron", "zero_phonon_line_eV": 1.2, "relaxation_energy_eV": 0.42, "mean_phonon_energy_meV": 25, "huang_rhys_factor": 16.6, "classical_barrier_to_nonradiative_capture_eV": 0.37, "emission_peak_if_radiative_eV": 0.79, "emission_width_at_300_K_eV": 0.36}}, "ground_state": {"method": "r²SCAN", "program": "our DFT code", "energy_above_hull_meV_per_atom": 21, "magnetic_order": "none"}, "notes_on_the_results": {"notes": ["Aligned by the mean electrostatic potential, HSE06's valence-band top lies 0.25 eV below r²SCAN's, and its conduction-band bottom 0.20 eV above r²SCAN's, whose gap is 1.91 eV with the supercell's settings. Unless it is said below, a deep level stays put while those edges move, so its depth changes by that edge's shift.", "The level (+1/−1) takes more than one electron at once, but there the charge 0 lies 0.05 eV higher, so near that a negative U isn't shown.", "At a charge of +1, it has 1 Ga at 1.98 Å and 3 Cd at 2.67 Å, where S had 1 Ga at 2.30 Å and 3 Cd at 2.54 Å, and lies 0.3 Å off the site. At a charge of −1, it has 1 Ga at 1.84 Å and 3 Cd at 2.58 to 2.64 Å, where S had 1 Ga at 2.30 Å and 3 Cd at 2.54 Å, and lies 0.8 Å off the site.", "These energies put the crystal 21 meV per atom above its competing phases of other formulas, which is within the functional's error, so it is taken as level with them, which narrows the chemical potentials' range or fixes them.", "At a charge of 0 the defect can capture an electron from the conduction-band bottom, which frees 1.20 eV. The atoms then move, by 3.9 amu^½ Å in mass-weighted distance, and give 0.42 eV to phonons, so the emission peaks at 0.79 eV. Of that relaxation, 0.03 eV is the correction for the cell's size, mostly for the ions' polarisation beyond it. The motion and its forces are only those within the cell. By the forces that set off that motion, the phonons' mean energy is 25 meV, and so the Huang–Rhys factor is 17. That makes the band 0.24 eV wide at half its height in the cold, and 0.36 eV at 300 K. The two states' parabolas cross 0.37 eV up, which is the classical barrier to capture without light. Any error in HSE06's gap passes into these energies. This capture is at the level (0/−1), 1.16 eV above the valence-band top and 1.20 eV below the conduction-band bottom. That isn't among the levels above, since the state at a charge of 0 misses being stable by 0.05 eV where it comes nearest. In that state, with one unpaired electron and 68% of the atoms' spin on three Cd, three P and one F, it has 1 Ga at 1.91 Å and 3 Cd at 2.57 Å, where S had 1 Ga at 2.30 Å and 3 Cd at 2.54 Å, and lies 0.6 Å off the site. Stiff modes rule the phonons' mean energy, so the Huang–Rhys factor is a lower bound. In our tests in GaN, this method's emission peaks were 0.15 to 0.9 eV too low.", "F₂ is taken as no richer than at 1000 K and 1 bar, and all else is at 0 K. With the Fermi level less than 0.34 eV above the valence-band top, or less than 0.30 eV below the conduction-band bottom, its energy is below zero, so it would form until it had pushed the Fermi level back."]}, "run_times": {"this_property": ["Our DFT code, r²SCAN single point (10 atoms, 49 k-points): 6 s on 4 vCPUs (Intel Xeon Platinum 8375C).", "Our DFT code, HSE06 single point with band energies (10 atoms, 49 k-points, bands at 1 k-point): 39 s on 16 vCPUs (AMD EPYC).", "Our DFT code, r²SCAN single point with band energies (10 atoms, 121 k-points, bands at 4 k-points): 23 s on 4 vCPUs (Intel Xeon Platinum 8259CL).", "Our DFT code, r²SCAN DFPT Γ-point phonons, permittivity and Born charges with their ground state (10 atoms, 100 k-points, 675-point k-mesh for the density and further k-points of its own for the field's response): 76 s on 16 vCPUs (Intel Xeon).", "pydefect, finite-size charge corrections, 12 runs: 2 to 3 s each on 4 vCPUs (AMD EPYC), summing to 32 s.", "Its runs, timed or not, include those on the perfect crystal, and any on an element, but not those behind its hull of competing phases."]}}